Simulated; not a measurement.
{"material": "amorphous SiO₂/largely crystalline HfO₂ with an oxide layer of 50% Dy and 50% Nd", "family": "dipole layers between amorphous silica and largely crystalline hafnia", "design": {"dopant": "Dy", "codopant": "Nd", "share": 50}, "added_cations_1e14_per_cm2": {"Dy": 3.63, "Nd": 3.63}, "method": "Learned potentials made this structure. NEP89 quenched the two films, and PET-MAD relaxed them, and then, with every mass set to 25 u, melted the middle of the stack at 5000 K, held it at 3200 K for 4.5 ps, cooled it to 1400 K in 9 ps and then to 100 K, and relaxed it. r²SCAN in our DFT code at 500 eV (PAW, Γ point, dipole correction) then relaxed it for up to 12 steps, towards 0.12 eV/Å. Atoms tagged 0 stayed where the potentials put them, and those tagged 2 moved as one body. The undoped stacks' and crystalline oxides' values were calculated beforehand in our DFT code, with the same PAW files. A threshold shift is the vacuum step of a blank, which is the same stack with a layer of HfO₂, less this stack's. The learned potential is poor for open 4f shells, so it melted Y in place of Dy, and only the DFT relaxation tells the two apart. There Dy is trivalent, with its 4f electrons held in the core, so their levels are left out of the gap. The learned potential is poor for open 4f shells, so it melted La in place of Nd, and only the DFT relaxation tells the two apart. There Nd is trivalent, with its 4f electrons held in the core, so their levels are left out of the gap.", "check_against_measurements": "This method missed its check: for six elements, differences between mean shifts were 0.32 V off, where 0.25 was allowed and predicting no change gives 0.44. That supports a large change's direction, and not its size. The other quantities are unchecked. Measured with Dy alone, in other stacks: about −0.25 V from a 1 nm cap, of which an unknown share reached the interface (Van Elshocht et al., Journal of Vacuum Science and Technology B 27, 209, 2009). No measured shift was compared for Nd.", "limits": "There is no silicon channel, gate metal or fixed charge, and the layer was put at the interface by hand. The potentials have no explicit long-range electrostatics. PET-MAD's energies favour large dipoles more than r²SCAN's do, so it probably exaggerates differences between layers. The slab's free faces can set its gap. The melt's height is fixed by an assumed volume for each oxide, which the added thickness mostly repeats.", "note": "This is one small glass. Its step scatters from glass to glass by 0.6 to 1.2 V, depending on the layer, so only the mean of many is a prediction. A state's shares are as our DFT code divides it among the atoms, and another division would give other shares.", "caution": "Some of these results are doubtful; see the notes after them.", "zero_of_the_shifts": "The blank only adds HfO₂ to HfO₂, which should shift nothing, yet its vacuum step lies 0.26 ± 0.05 V from that of the stack with no layer, for an unknown cause. So the zero of these shifts is unsure by about that much, and those from the blank were mostly more negative than the measured ones.", "threshold_shift_of_all_cells_V": {"mean": -0.592, "standard_error": 0.069, "cells": 128, "mean_from_the_stack_with_no_layer": -0.327}, "r2SCAN": {"vacuum_step_hafnia_less_silica_eV": -1.639, "slab_gap_eV": 4.426, "highest_filled_state_shares": {"Si": 0.01, "O": 0.96, "Hf": 0.02, "Dy": 0.01, "Nd": 0.01}, "lowest_empty_state_shares": {"Si": 0.0, "O": 0.4, "Hf": 0.59, "Dy": 0.0, "Nd": 0.01}, "threshold_shift_V": -0.383, "largest_force_left_eV_per_angstrom": 0.166, "dopants": {"Dy": {"effective_coordination_number": 5.29, "oxygen_bond_angstrom": 2.263, "share_of_its_oxygens_on_Si": 0.45, "share_of_its_oxygens_on_Hf": 0.64}, "Nd": {"effective_coordination_number": 5.19, "oxygen_bond_angstrom": 2.374, "share_of_its_oxygens_on_Si": 0.5, "share_of_its_oxygens_on_Hf": 0.5}}, "Si_O_Si_bridges": 39, "oxygens_on_one_Si": 18, "O_O_bonds": 0}, "structure_from_the_learned_potentials": {"cell_angstrom": [10.5, 10.5, 29.0], "elements": "Si O Si O Si O Si Si O O O Si O Si O O O Si O O O O Si O Si O O O O Si O O O O O O Si Si Si Si Si O O O O O Si O O O O O O O O O Si O O O Si Si O O O Si O Si O O Si Si O O Hf Hf O O Hf O Hf O O O O Hf Hf O Hf O Hf O O Hf O O O O O Hf O Hf O O O O Hf O O O O Hf O O Hf O O Hf Hf O O Hf O Hf Hf O Hf O O O Hf O O O Hf O O O O O O Hf Hf O O Dy O O O Dy Nd Dy O O O O Nd Nd Nd Dy O O O O", "tags": "01010000111111011111110110011001001011101000011110000010000101001101001012122112212112211222111221112121111122121111221112221212122122122212122211111111111111111111", "positions_angstrom": [[3.743, 9.258, 7.1], [8.893, 1.124, 13.605], [0.996, 9.025, 6.259], [6.163, 2.713, 10.747], [5.669, 6.847, 7.266], [3.729, 0.395, 7.314], [1.188, 6.043, 5.94], [9.689, 3.949, 5.708], [10.479, 4.187, 15.958], [0.308, 0.231, 15.82], [1.131, 2.343, 10.958], [8.716, 1.303, 9.163], [1.297, 8.431, 10.404], [4.131, 4.725, 12.084], [6.398, 7.084, 8.692], [7.583, 5.62, 16.774], [3.661, 7.268, 14.261], [7.917, 1.99, 14.498], [0.321, 4.538, 9.701], [8.807, 0.194, 10.323], [4.567, 4.472, 16.014], [3.548, 3.647, 13.22], [3.985, 4.706, 6.061], [7.334, 9.286, 12.284], [2.47, 6.751, 13.288], [5.349, 4.508, 5.135], [6.988, 3.467, 6.969], [9.027, 2.686, 9.997], [1.792, 0.034, 11.983], [10.188, 5.199, 8.374], [9.614, 4.097, 7.335], [9.916, 9.215, 12.174], [8.946, 6.193, 8.658], [3.477, 3.138, 6.299], [7.553, 7.162, 14.539], [4.702, 2.614, 8.381], [5.804, 0.283, 15.161], [7.68, 7.174, 16.159], [4.724, 2.723, 10.047], [4.295, 1.884, 6.996], [10.362, 3.349, 10.691], [2.595, 9.152, 5.951], [4.532, 5.652, 7.311], [8.241, 4.316, 5.003], [0.747, 9.041, 7.87], [3.699, 1.563, 10.681], [1.019, 9.087, 11.858], [8.37, 8.229, 10.091], [1.844, 0.264, 9.417], [8.18, 1.117, 5.964], [0.695, 7.567, 5.592], [9.844, 1.242, 7.974], [0.072, 10.287, 5.771], [0.232, 5.026, 5.122], [3.154, 6.058, 11.996], [2.716, 5.594, 5.536], [6.854, 4.629, 5.817], [5.634, 1.477, 6.184], [7.288, 1.22, 8.375], [1.606, 5.657, 14.114], [9.772, 1.103, 6.322], [8.511, 9.37, 11.217], [5.046, 8.304, 6.764], [3.22, 8.6, 8.493], [7.511, 5.87, 10.835], [7.766, 6.812, 9.579], [6.85, 6.189, 6.327], [1.797, 9.182, 9.062], [0.929, 5.877, 7.55], [10.278, 2.436, 5.524], [2.164, 1.095, 10.759], [7.044, 1.832, 6.879], [9.285, 1.314, 20.142], [3.019, 3.031, 21.985], [5.405, 1.332, 18.566], [1.77, 6.523, 23.571], [5.873, 4.778, 23.995], [9.807, 6.452, 18.538], [2.773, 9.827, 19.809], [0.624, 4.774, 23.997], [1.771, 3.025, 23.571], [4.03, 9.915, 18.201], [8.268, 3.025, 21.985], [3.853, 1.215, 20.221], [8.404, 1.927, 16.072], [9.682, 8.273, 22.467], [7.02, 3.026, 23.572], [6.726, 2.866, 18.094], [2.913, 3.142, 19.891], [0.626, 8.274, 23.991], [4.433, 8.277, 22.467], [5.548, 10.027, 22.181], [1.868, 5.695, 18.172], [4.359, 2.888, 14.961], [1.288, 2.781, 18.763], [0.626, 1.276, 23.994], [8.267, 6.529, 21.984], [7.038, 4.962, 19.69], [9.253, 3.364, 18.226], [5.462, 8.409, 18.476], [3.067, 4.779, 23.943], [8.322, 6.525, 19.937], [0.296, 6.522, 22.181], [1.426, 10.412, 18.45], [1.634, 8.082, 19.623], [1.517, 8.199, 16.688], [8.077, 10.062, 19.837], [9.401, 8.362, 20.349], [0.298, 3.026, 22.181], [3.017, 10.025, 21.983], [6.703, 1.401, 20.176], [9.683, 4.774, 22.468], [1.661, 4.793, 20.422], [4.214, 4.783, 20.248], [8.609, 3.944, 16.347], [4.27, 6.68, 18.231], [8.318, 1.279, 23.943], [1.769, 10.024, 23.568], [0.106, 8.336, 18.12], [7.194, 10.037, 15.311], [4.662, 9.886, 14.493], [9.683, 1.276, 22.467], [5.875, 1.276, 23.996], [7.019, 6.526, 23.57], [7.931, 3.033, 19.837], [3.068, 8.276, 23.942], [2.895, 6.444, 19.834], [3.067, 1.278, 23.936], [4.16, 8.28, 20.3], [8.314, 4.777, 23.939], [4.433, 4.777, 22.468], [6.58, 10.149, 18.404], [8.318, 8.276, 23.943], [8.267, 10.027, 21.986], [0.344, 4.612, 18.906], [5.547, 3.026, 22.182], [3.018, 6.526, 21.984], [5.876, 8.279, 23.994], [6.954, 8.002, 19.723], [0.294, 10.025, 22.181], [9.3, 9.895, 18.252], [4.435, 1.276, 22.465], [7.021, 10.026, 23.572], [5.546, 6.528, 22.18], [5.585, 5.174, 12.625], [9.206, 9.672, 14.724], [6.24, 1.713, 14.282], [9.087, 7.966, 16.44], [1.571, 8.079, 12.976], [10.294, 1.283, 17.814], [2.775, 6.224, 16.216], [7.432, 4.062, 11.885], [9.862, 3.873, 12.12], [4.123, 2.96, 18.324], [9.442, 4.691, 20.417], [7.986, 3.624, 14.278], [5.849, 7.837, 13.334], [0.892, 3.411, 13.979], [2.55, 10.281, 16.089], [5.472, 4.72, 18.144], [4.02, 4.114, 10.579], [5.044, 1.171, 16.347], [2.589, 2.182, 15.27], [6.297, 7.785, 16.787]]}, "structure_after_r2SCAN": {"cell_angstrom": [10.5, 10.5, 29.0], "elements": "Si O Si O Si O Si Si O O O Si O Si O O O Si O O O O Si O Si O O O O Si O O O O O O Si Si Si Si Si O O O O O Si O O O O O O O O O Si O O O Si Si O O O Si O Si O O Si Si O O Hf Hf O O Hf O Hf O O O O Hf Hf O Hf O Hf O O Hf O O O O O Hf O Hf O O O O Hf O O O O Hf O O Hf O O Hf Hf O O Hf O Hf Hf O Hf O O O Hf O O O Hf O O O O O O Hf Hf O O Dy O O O Dy Nd Dy O O O O Nd Nd Nd Dy O O O O", "tags": "01010000111111011111110110011001001011101000011110000010000101001101001012122112212112211222111221112121111122121111221112221212122122122212122211111111111111111111", "positions_angstrom": [[3.743, 9.258, 7.1], [8.528, 0.97, 13.146], [0.996, 9.025, 6.259], [6.04, 2.827, 10.772], [5.669, 6.847, 7.266], [3.729, 0.395, 7.314], [1.188, 6.043, 5.94], [9.689, 3.949, 5.708], [10.052, 3.823, 15.756], [0.056, 0.026, 15.382], [1.034, 2.344, 10.976], [8.709, 1.339, 9.145], [1.304, 8.426, 10.387], [3.859, 4.767, 11.845], [6.398, 7.084, 8.692], [7.384, 5.384, 16.565], [3.586, 7.102, 13.912], [7.542, 1.776, 14.062], [0.3, 4.553, 9.717], [8.8, 0.262, 10.316], [4.382, 4.289, 15.692], [3.382, 3.648, 12.981], [3.985, 4.706, 6.061], [7.288, 9.144, 12.109], [2.251, 6.683, 13.105], [5.349, 4.508, 5.135], [6.988, 3.467, 6.969], [8.972, 2.745, 9.931], [1.716, 0.035, 11.966], [10.188, 5.199, 8.374], [9.614, 4.097, 7.335], [9.84, 9.194, 12.065], [8.946, 6.193, 8.658], [3.477, 3.138, 6.299], [7.332, 6.658, 14.177], [4.702, 2.614, 8.381], [5.435, 0.052, 14.708], [7.435, 6.856, 15.773], [4.632, 2.744, 10.02], [4.295, 1.884, 6.996], [10.278, 3.372, 10.686], [2.595, 9.152, 5.951], [4.532, 5.652, 7.311], [8.241, 4.316, 5.003], [0.747, 9.041, 7.87], [3.63, 1.579, 10.686], [0.95, 9.093, 11.812], [8.42, 8.344, 9.858], [1.807, 0.276, 9.411], [8.18, 1.117, 5.964], [0.695, 7.567, 5.592], [9.844, 1.242, 7.974], [0.072, 10.287, 5.771], [0.232, 5.026, 5.122], [2.716, 5.954, 11.741], [2.716, 5.594, 5.536], [6.854, 4.629, 5.817], [5.634, 1.477, 6.184], [7.288, 1.22, 8.375], [1.438, 5.622, 14.034], [9.772, 1.103, 6.322], [8.47, 9.38, 11.08], [5.046, 8.304, 6.764], [3.22, 8.6, 8.493], [7.522, 6.091, 10.889], [7.789, 6.889, 9.542], [6.85, 6.189, 6.327], [1.796, 9.192, 9.056], [0.929, 5.877, 7.55], [10.278, 2.436, 5.524], [2.091, 1.113, 10.758], [7.044, 1.832, 6.879], [9.05, 1.01, 19.757], [2.74, 2.759, 21.518], [5.163, 1.065, 18.105], [1.492, 6.251, 23.104], [5.595, 4.505, 23.528], [9.653, 6.214, 18.084], [2.545, 9.561, 19.336], [0.345, 4.502, 23.53], [1.492, 2.753, 23.104], [3.805, 9.662, 17.72], [7.99, 2.752, 21.518], [3.601, 0.938, 19.76], [8.039, 1.534, 15.613], [9.404, 8.001, 22.0], [6.742, 2.753, 23.105], [6.531, 2.672, 17.564], [2.65, 2.871, 19.426], [0.347, 8.002, 23.524], [4.154, 8.005, 22.0], [5.269, 9.755, 21.714], [1.707, 5.367, 17.636], [4.12, 2.716, 14.635], [1.075, 2.499, 18.272], [0.347, 1.003, 23.527], [7.989, 6.256, 21.518], [6.806, 4.656, 19.35], [9.007, 2.992, 17.869], [5.255, 8.169, 18.03], [2.788, 4.506, 23.476], [8.129, 6.234, 19.453], [0.018, 6.25, 21.714], [1.211, 10.168, 17.979], [1.4, 7.82, 19.132], [1.388, 7.999, 16.246], [7.882, 9.782, 19.377], [9.144, 8.085, 19.896], [0.02, 2.753, 21.714], [2.738, 9.752, 21.516], [6.443, 1.177, 19.686], [9.404, 4.501, 22.001], [1.389, 4.534, 19.903], [3.946, 4.518, 19.806], [8.131, 3.554, 16.104], [4.073, 6.439, 17.879], [8.039, 1.007, 23.476], [1.491, 9.752, 23.101], [-0.098, 8.09, 17.594], [6.735, 9.648, 14.778], [4.203, 9.754, 14.089], [9.405, 1.004, 22.0], [5.596, 1.003, 23.53], [6.74, 6.254, 23.103], [7.699, 2.768, 19.43], [2.789, 8.003, 23.475], [2.602, 6.17, 19.375], [2.788, 1.005, 23.469], [3.924, 8.046, 19.844], [8.036, 4.504, 23.473], [4.154, 4.504, 22.001], [6.37, 9.888, 17.965], [8.04, 8.004, 23.476], [7.988, 9.755, 21.519], [0.114, 4.336, 18.332], [5.268, 2.754, 21.716], [2.739, 6.254, 21.518], [5.597, 8.006, 23.527], [6.736, 7.682, 19.221], [0.016, 9.752, 21.714], [9.098, 9.652, 17.807], [4.156, 1.003, 21.998], [6.742, 9.754, 23.105], [5.268, 6.255, 21.713], [5.295, 5.353, 12.3], [8.882, 9.581, 14.33], [5.882, 1.466, 13.847], [8.784, 7.753, 16.028], [1.41, 8.072, 12.959], [10.095, 1.029, 17.345], [2.872, 6.173, 15.898], [7.245, 4.245, 11.863], [9.738, 3.888, 12.105], [3.924, 2.701, 17.913], [9.238, 4.43, 19.928], [7.52, 3.423, 14.032], [5.746, 7.698, 13.085], [0.729, 3.452, 13.872], [2.299, 10.098, 15.657], [5.225, 4.484, 17.841], [3.828, 4.124, 10.361], [4.794, 0.946, 15.954], [2.346, 2.026, 14.931], [5.991, 7.475, 16.303]]}, "notes_on_the_results": {"known_limit": "Where our DFT code holds a lanthanide's 4f shell in the core, it uses pslibrary's PAW files with an added f projector. That projector was set by agreement with VASP, so a repeat in VASP isn't wholly independent. "}, "run_times": ["melt and quench of 2 cells with the learned potential PET-MAD, 64 runs (164 atoms): 3,372 to 6,911 s each on 4 vCPUs (AMD EPYC).", "r²SCAN relaxation in our DFT code, 128 runs (164 atoms): 130 to 1,704 s each on 16 vCPUs (AMD EPYC, Intel Xeon).", "HSE06 single point in our DFT code, 4 runs (164 atoms): 450 to 790 s each on 16 vCPUs (AMD EPYC)."]}